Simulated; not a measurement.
{"formula": "Au12Zn5Al2", "space_group": "C2/m", "property": "relaxed structure and formation energy", "method": {"name": "r²SCAN", "program": "our DFT code", "known_error": "On alloys and other crystals with few anions or none in our tests, it missed measured formation enthalpies by 0.05 eV per atom and volumes by 1.5% on average. Its competing phases and elements may have used any of our builds. Put on one zero, their energies agreed within 0.13 meV per atom in nine of ten, but about one magnetic run in fifty ended in another state."}, "notes": ["A learned potential took the relaxation's first steps, and DFT finished it. No distortion of lower symmetry was looked for, except any that an order of spins or orbitals brings, so the crystal may be unstable against one.", "The values with spin–orbit coupling rest on a further run, with no atom moved. All the others leave it out. In our tests on six compounds, our DFT code and VASP differed by 0.01 eV per atom on average in the coupling's effect on the formation energy.", "The hull is built from a list of measured and predicted phases of these elements, in the same method. Most of those were relaxed by a learned potential and then loosely by DFT, which in a few left the potential's cell as it was.", "In our tests the cohesive energies of 22 transition metals missed by 0.4 eV per atom on average, and a compound carries its elements' errors in proportion.", "The states at the Fermi level are averaged over about 0.1 eV.", "A label such as Au1 counts that element's sites, in the structure's order.", "The formation energy is relative to fcc Au, hcp Zn and fcc Al.", "Our list of phases has no other structure of this formula, so none was compared."], "structure": {"cell": {"a": 13.211, "b": 7.368, "c": 6.634, "beta": 97.26}, "sites": [["Au", "4i", 0.1242, 0, 0.3482], ["Au", "4i", 0.4612, 0, 0.2855], ["Au", "8j", 0.1085, 0.3003, 0.0768], ["Au", "8j", 0.1902, 0.2183, 0.6973], ["Zn", "2a", 0, 0, 0], ["Zn", "4i", 0.2356, 0, 0.037], ["Zn", "4i", 0.33, 0, 0.5725], ["Al", "4h", 0, 0.2065, 0.5]], "relaxed_in": "r²SCAN", "before_relaxation": {"source": "a calculated one from the Alexandria database", "space_group": "C2/m", "cell": {"a": 13.33, "b": 7.588, "c": 6.59, "beta": 96.55}, "sites": [["Au", "4i", 0.1233, 0, 0.3528], ["Au", "4i", 0.4585, 0, 0.2823], ["Au", "8j", 0.107, 0.299, 0.0868], ["Au", "8j", 0.1883, 0.2165, 0.7019], ["Zn", "2a", 0, 0, 0], ["Zn", "4i", 0.2396, 0, 0.0414], ["Zn", "4i", 0.3269, 0, 0.5679], ["Al", "4h", 0, 0.2129, 0.5]]}}, "values": {"formation_energy_eV_per_atom": -0.216, "energy_above_hull_meV_per_atom": 20, "cohesive_energy_eV_per_atom": 3.14, "band_gap_eV": 0.0, "states_at_fermi_level_per_eV_per_atom": 0.25, "unenhanced_sommerfeld_coefficient_mJ_per_K2_per_mol_of_atoms": 0.59, "density_g_per_cm3": 14.23, "volume_Å3_per_atom": 16.86, "magnetic_order": "none", "formation_energy_with_spin_orbit_eV_per_atom": -0.228, "band_gap_with_spin_orbit_eV": 0.0, "states_at_fermi_level_with_spin_orbit_per_eV_per_atom": 0.25, "dimensions_of_bonding": 3, "is_polar": false, "nearest_neighbours_Å": {"Au–Al": 2.54, "Au–Zn": 2.65}, "neighbours": {"Au1": "2 Al at 2.54 Å, 3 Zn (1 at 2.66, 1 at 2.68 and 1 at 2.93 Å) and 6 Au (2 at 2.84, 2 at 2.86 and 2 at 3.26 Å)", "Au2": "2 Al at 2.60 Å, 3 Zn (1 at 2.73, 1 at 2.80 and 1 at 3.22 Å) and 7 Au at 2.87 to 2.92 Å", "Au3": "4 Zn at 2.65 to 2.81 Å and 7 Au at 2.84 to 2.94 Å", "Au4": "4 Zn at 2.66 to 2.82 Å, 1 Al at 2.68 Å and 7 Au at 2.86 to 3.26 Å", "Zn1": "6 Au (4 at 2.65 and 2 at 2.66 Å) and 2 Zn at 3.09 Å", "Zn2": "10 Au (9 at 2.68 to 2.82 and 1 at 3.22 Å) and 1 Zn at 3.09 Å", "Zn3": "9 Au at 2.66 to 2.93 Å and 2 Al at 3.20 Å", "Al": "6 Au (2 at 2.54, 2 at 2.60 and 2 at 2.68 Å), 1 Al at 3.04 Å and 2 Zn at 3.20 Å"}, "lowest_mixture_of_other_formulas": [{"formula": "Au5Zn3", "space_group": "Ibam", "share_of_atoms": 0.684, "formation_energy_eV_per_atom": -0.192, "structure_is_from": "the Materials Project"}, {"formula": "Au7Al4", "space_group": "P2_1/m", "share_of_atoms": 0.289, "formation_energy_eV_per_atom": -0.349, "structure_is_from": "our own calculations"}, {"formula": "Au3Zn", "space_group": "Cmce", "share_of_atoms": 0.026, "formation_energy_eV_per_atom": -0.149, "structure_is_from": "the Materials Project"}], "energy_above_that_mixture_meV_per_atom": 20}, "notes_on_the_results": {"notes": ["The relaxed crystal is itself among the listed phases, one from Alexandria.", "No lower state came from starting with parallel spins.", "Its electrons could fill whole bands, but these overlap the next by at least 1.93 eV."]}, "run_times": {"relaxation_and_ground_state": ["The learned potential PET-MAD, first guess at the structure, which DFT may not use (19 atoms): 11 s on 4 vCPUs (AMD EPYC).", "Our DFT code, r²SCAN single point (19 atoms, 30 k-points, spin-polarised): 27 s on 4 vCPUs (Intel Xeon).", "Our DFT code, r²SCAN single point, 4 runs (19 atoms): from 8 s (96 k-points, light settings) to 31 s (300 k-points) on 16 vCPUs (Intel Xeon), summing to 79 s.", "Our DFT code, r²SCAN relaxation (19 atoms, 120 k-points, 8 steps): 21 s on 16 vCPUs (AMD EPYC).", "Our DFT code, r²SCAN single point with band energies (19 atoms, 144 k-points, bands at 198 k-points): 47 s on 16 vCPUs (Intel Xeon).", "Our DFT code, r²SCAN single point with density of states (19 atoms, 64 k-points, 512-point k-mesh for the density of states): 29 s on 16 vCPUs (Intel Xeon).", "Our DFT code, r²SCAN+SOC single point with density of states (19 atoms, 64 k-points, 512-point k-mesh for the density of states): 2.3 min on 16 vCPUs (Intel Xeon).", "Together these used 87 vCPU-minutes."]}}